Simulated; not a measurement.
{"subject": "Segregation of Ni in place of Ru to the coincidence interface of RuAl(110) with Si-terminated 3C-SiC(111)", "series": ["Guests in place of Ru at the coincidence interface of RuAl(110) with Si-terminated 3C-SiC(111), in which the guest changes", "Ni in place of Ru at the interfaces of RuAl (CsCl type), in which the other material or the faces that meet changes"], "method": "Plane-wave PAW r²SCAN, at a cutoff of 480 eV, with no spin–orbit coupling, zero-point energy or entropy. The periodic cell has 316 sites and one guest for every 1.64 nm² of the interface, 12.3 Å from its images. Its size is fixed, and its second interface, whose atoms are held, is 12.6 Å away across the RuAl. The learned potential PET-MAD proposed forms at the interface from 104 starts. r²SCAN relaxed 12 of those forms, mostly the likeliest to be lowest. The perfect crystal, in a cell of 128 sites, was searched likewise. Throughout, the perfect crystal included, the guest replaces one Ru atom. It may prefer another sort of site, which isn't compared here. A guest beside a vacancy wasn't tried, and a large one may lie lower there. Nor was it tried on the sites of the SiC or inside that, where it may lie lower. Relaxations ran to 0.015 eV/Å, looser than the program's default, on 3 k-points with a Gaussian smearing of 0.25 eV. Each energy is a single point on 15 k-points, at a smearing of 0.15 eV, with a search for lower electronic states, extrapolated to no smearing. In those the program solves a few k-points and interpolates to the rest, which isn't its default, and the search's trials take a coarser mesh. The other cells' meshes are about as dense. The other methods are such single points on r²SCAN's lowest structures, scaled to their own volume of RuAl: PBEsol (390 eV, lengths × 0.9975) and RPBE (390 eV, lengths × 1.0131). Neighbours are an element's atoms up to 1.25 times as far as its nearest. A segregation energy is a form's energy less that of the guest's lowest form in the perfect crystal, so a negative one means that the interface binds it. Whether the guest would dissolve or precipitate isn't tested.", "known_errors": "In our tests on 6 cases at interfaces, twice the area moved the lowest segregation energy by 0.04 eV on average (8% of the mean size, and at most 0.11 eV), and the change in the work of separation by 0.07 eV on average (8% of the mean size, and at most 0.18 eV). Harder searches on other potentials found a form over 0.05 eV lower, in the bulk or at the interface, in none of 20 random cases, and on the faces in 4 of 20. None of those tests had a compound wire or SiO2. ", "lab_check": "Too few measurements could be compared to pass or fail our segregation energies at interfaces. Against the only one, a loosely measured enthalpy at Al's interface with Al₂O₃, r²SCAN bound the guest too weakly, by 57% of the measured size.", "clean_interface": {"method": "r²SCAN", "surface_cells_of_wire_and_partner": [13, 20], "angle_between_their_shortest_lattice_vectors_deg": 16.1, "wire_strain_percent": 0, "partner_principal_strains_percent": [0.8, -1.3], "wire_thickness_A": 12.6, "partner_thickness_A": 10.4, "wire_atoms_in_a_full_layer": 26, "wire_atoms_added_at_the_interface": 0, "wires_outer_layers": [{"atoms": 26, "spacing_from_the_partners_first_layer_A": 2.27}], "pairs_across_the_interface": {"Al-C": {"shortest_A": 3.01}, "Al-Si": {"shortest_A": 2.57, "within_2.78_A": {"pairs_per_nm2": 5.5, "mean_A": 2.66}}, "Ru-C": {"shortest_A": 2.39, "within_2.66_A": {"pairs_per_nm2": 2.4, "mean_A": 2.45}}, "Ru-Si": {"shortest_A": 2.36, "within_3.08_A": {"pairs_per_nm2": 14.7, "mean_A": 2.55}}}, "work_of_separation_J_m2": 3.78, "work_of_parting_one_layer_within_the_wire_J_m2": 4.19, "found_by": "learned potentials' searches over translations and the number of the wire's formula units, with the lowest forms relaxed in r²SCAN. The orientation and termination were chosen, and the interface was kept sharp."}, "in_the_perfect_crystal": [{"form": "in place of Ru", "r²SCAN": {"site_without_the_guest": {"neighbours": "8 Al at a mean 2.58 Å and 6 Ru at a mean 2.98 Å", "Voronoi_volume_A3": 13.3}, "guest_to_neighbours_A": {"Al": [2.59, 2.59, 2.59, 2.59, 2.59, 2.59, 2.59, 2.59], "Ru": [2.95, 2.95, 2.95, 2.95, 2.95, 2.95]}, "guest_Voronoi_volume_A3": 13.2, "largest_move_of_the_host_A": 0.03, "guest_Bader_charge_e": -1.07}}], "at_the_interface": [{"form": "in place of Ru, 1.2 Å from the plane", "such_places_per_nm2": 0.61, "r²SCAN": {"site_without_the_guest": {"neighbours": "1 Si at a mean 2.39 Å, 6 Al at a mean 2.58 Å, 4 Ru at a mean 2.96 Å and 3 C at a mean 3.54 Å", "Voronoi_volume_A3": 14.1}, "guest_to_neighbours_A": {"Si": [2.33], "Al": [2.46, 2.5, 2.54, 2.56, 2.6, 2.63], "Ru": [2.85, 2.87, 2.95, 3.01]}, "guest_Voronoi_volume_A3": 13.5, "largest_move_of_the_host_A": 0.11, "guest_Bader_charge_e": -1.19, "segregation_energy_eV": -0.19}}, {"form": "in place of Ru, 1.1 Å from the plane", "such_places_per_nm2": 0.61, "r²SCAN": {"site_without_the_guest": {"neighbours": "1 Si at a mean 2.40 Å, 6 Al at a mean 2.60 Å, 4 Ru at a mean 2.96 Å and 2 C at a mean 3.27 Å", "Voronoi_volume_A3": 14.1}, "guest_to_neighbours_A": {"Si": [2.37], "Al": [2.46, 2.52, 2.53, 2.55, 2.56, 2.67], "Ru": [2.79, 2.88, 2.93, 2.98], "C": [3.26, 3.48, 3.85]}, "guest_Voronoi_volume_A3": 13.4, "largest_move_of_the_host_A": 0.12, "guest_Bader_charge_e": -1.13, "segregation_energy_eV": -0.19}}, {"form": "in place of Ru, 1.2 Å from the plane", "such_places_per_nm2": 0.61, "r²SCAN": {"site_without_the_guest": {"neighbours": "1 Si at a mean 2.37 Å, 6 Al at a mean 2.56 Å and 4 Ru at a mean 2.98 Å", "Voronoi_volume_A3": 13.8}, "guest_to_neighbours_A": {"Si": [2.29], "Al": [2.47, 2.49, 2.54, 2.54, 2.54, 2.59], "Ru": [2.84, 2.95, 2.96, 3.07]}, "guest_Voronoi_volume_A3": 13.2, "largest_move_of_the_host_A": 0.09, "guest_Bader_charge_e": -1.36, "segregation_energy_eV": -0.13}}, {"form": "in place of Ru, 1.1 Å from the plane", "such_places_per_nm2": 0.61, "r²SCAN": {"site_without_the_guest": {"neighbours": "1 Si at a mean 2.36 Å, 6 Al at a mean 2.60 Å, 4 Ru at a mean 2.96 Å and 3 C at a mean 3.51 Å", "Voronoi_volume_A3": 14.1}, "guest_to_neighbours_A": {"Si": [2.31], "Al": [2.47, 2.48, 2.5, 2.57, 2.58, 2.66], "Ru": [2.85, 2.93, 2.93, 2.99]}, "guest_Voronoi_volume_A3": 13.4, "largest_move_of_the_host_A": 0.15, "guest_Bader_charge_e": -1.25, "segregation_energy_eV": -0.1}}, {"form": "in place of Ru, 3.3 Å from the plane", "such_places_per_nm2": 0.61, "r²SCAN": {"site_without_the_guest": {"neighbours": "8 Al at a mean 2.56 Å and 6 Ru at a mean 2.98 Å", "Voronoi_volume_A3": 13.0}, "guest_to_neighbours_A": {"Al": [2.47, 2.54, 2.56, 2.58, 2.58, 2.61, 2.61, 2.63], "Ru": [2.88, 2.89, 2.91, 2.93, 2.98, 2.98]}, "guest_Voronoi_volume_A3": 12.9, "largest_move_of_the_host_A": 0.08, "guest_Bader_charge_e": -1.02, "segregation_energy_eV": -0.07}}, {"form": "in place of Ru, 3.4 Å from the plane", "such_places_per_nm2": 0.61, "r²SCAN": {"site_without_the_guest": {"neighbours": "8 Al at a mean 2.55 Å and 6 Ru at a mean 2.98 Å", "Voronoi_volume_A3": 13.0}, "guest_to_neighbours_A": {"Al": [2.46, 2.5, 2.54, 2.56, 2.58, 2.59, 2.61, 2.64], "Ru": [2.87, 2.89, 2.91, 2.91, 3.02, 3.04]}, "guest_Voronoi_volume_A3": 12.8, "largest_move_of_the_host_A": 0.07, "guest_Bader_charge_e": -1.06, "segregation_energy_eV": -0.02}}, {"form": "in place of Ru, 3.3 Å from the plane (the tightest site)", "such_places_per_nm2": 0.61, "r²SCAN": {"site_without_the_guest": {"neighbours": "8 Al at a mean 2.55 Å and 6 Ru at a mean 3.00 Å", "Voronoi_volume_A3": 12.9}, "guest_to_neighbours_A": {"Al": [2.46, 2.49, 2.52, 2.56, 2.56, 2.59, 2.6, 2.62], "Ru": [2.89, 2.91, 2.94, 2.98, 3.01, 3.04]}, "guest_Voronoi_volume_A3": 12.8, "largest_move_of_the_host_A": 0.1, "guest_Bader_charge_e": -1.26, "segregation_energy_eV": 0.0}}, {"form": "in place of Ru, 1.1 Å from the plane (the roomiest site)", "such_places_per_nm2": 0.61, "r²SCAN": {"site_without_the_guest": {"neighbours": "1 C at a mean 2.39 Å, 3 Si at a mean 2.58 Å, 6 Al at a mean 2.77 Å and 4 Ru at a mean 3.22 Å", "Voronoi_volume_A3": 14.6}, "guest_off_that_site_A": 0.61, "guest_to_neighbours_A": {"Si": [2.41], "Al": [2.45, 2.53, 2.59, 2.62, 2.64, 2.67], "Ru": [2.99, 3.01, 3.02, 3.05], "C": [3.03, 3.68]}, "guest_Voronoi_volume_A3": 14.1, "largest_move_of_the_host_A": 0.36, "guest_Bader_charge_e": -1.0, "segregation_energy_eV": 0.57}}], "lowest_form": {"segregation_energy_eV": {"r²SCAN": -0.19, "PBEsol": -0.24, "RPBE": -0.18}, "agreement": "The methods agree on the sign. In r²SCAN, PBEsol and RPBE the interface binds the guest. They span 0.06 eV, or 25% of the largest."}, "structure": {"about": "The lowest form at the interface, relaxed in r²SCAN, in Å, from the guest outwards. The interface is normal to z.", "cell": [[-8.948, 8.436, 0.0], [-5.965, -12.655, 0.0], [-0.541, -0.177, 22.971]], "atoms": "Ni 0.00 0.00 0.00; Si -0.15 -0.37 2.30; Al -1.42 -2.01 -0.11; Al 1.36 -2.09 -0.11; Al -1.49 0.05 -2.06; Al 1.47 0.01 -2.10; Al 1.55 2.09 -0.05; Al -1.46 2.18 -0.03; Ru -2.84 0.05 0.18; Ru 2.87 -0.04 0.03; Ru 0.02 2.12 -2.05; Ru 0.00 -2.10 -2.15; C 1.09 0.90 2.99; Si 0.56 2.64 2.39; C -1.84 -0.03 3.12; C 0.36 -2.08 2.98; Si 2.81 0.48 2.32; Si -2.43 1.56 2.37; Si 2.11 -2.48 2.38; Si -3.10 -1.17 2.34; Si -0.86 -3.37 2.30; Ru 0.00 0.02 -4.17; Ru -2.95 -2.08 -2.11; Ru 2.95 -2.14 -2.08; Ru 0.13 4.19 0.27; Ru -0.15 -4.19 0.11; Ru -2.97 2.19 -2.01; Ru 3.00 2.10 -2.10; C -1.19 2.88 3.04; C 3.34 -1.23 3.02; Al -4.34 -2.01 -0.09; Al 4.42 1.97 0.01; Al -4.42 0.04 -1.98; Al 4.39 -2.11 -0.12; C -2.62 -2.93 2.92; Al -1.46 4.25 -1.95; Al -1.48 2.15 -4.16; Al 1.48 -4.23 -2.00; Al 4.47 -0.03 -2.02; Al 1.51 4.23 -2.03; Al 1.49 2.13 -4.19; Al -4.47 2.10 0.02; Al -1.47 -4.22 -2.12; Al -1.49 -2.09 -4.23; Al 1.51 -2.08 -4.23; Ru 2.82 -4.18 0.53; Si 1.09 0.86 4.89; Ru -2.97 0.04 -4.13; Ru -2.92 -4.20 0.08; Ru 2.99 0.02 -4.16; Ru 3.15 4.18 0.05; C 1.83 3.79 3.12; Si -1.87 -0.02 4.95; Si -1.51 4.54 2.26; Ru -3.07 4.31 0.37; Si 0.35 -2.10 4.88; C 4.05 1.75 3.02; Si 3.53 3.46 2.35; C -4.16 2.06 3.00; C -0.63 1.24 5.56; C 2.60 -4.21 2.92; C -4.86 -0.86 3.03; C 1.60 -0.85 5.51; Si 5.03 -1.65 2.38; Si -1.16 2.91 4.91; C -0.43 -5.07 3.01; Ru -5.91 0.00 0.11; Ru 0.02 -4.21 -4.17; Ru 0.00 4.26 -4.13; Si -5.43 0.80 2.32; C -1.38 -1.73 5.54; Si 1.28 5.38 2.35; Ru 5.98 -0.18 0.58; Si 3.33 -1.26 4.90; Si 1.30 -5.44 2.37; Si -3.85 -4.25 2.28; Si -2.63 -2.96 4.85; Si -4.57 3.74 2.33; C 2.34 2.10 5.56; Si 5.77 1.36 2.43; Al -4.47 -4.17 -1.99; Al 4.47 -4.19 -1.98; Al -1.49 0.04 -6.28; Al 4.48 -2.09 -4.16; Al -4.47 2.14 -4.15; Al -4.48 -2.08 -4.16; Al 1.51 0.03 -6.29; Al -1.37 6.32 -0.05; Al 4.48 2.12 -4.19; Al 4.44 4.22 -2.16; Al -1.52 -6.32 -0.16; Si 1.84 3.79 4.95; Al 1.53 6.38 -0.07; Al 1.46 -6.41 -0.07; Si 4.06 1.71 4.90; Ru 2.99 -4.21 -4.13; Ru 5.95 2.08 -2.02; Ru -2.97 4.26 -4.11; C -3.62 0.39 5.54; Ru -3.00 -4.19 -4.17; C -0.43 5.89 3.03; Ru 0.02 -2.08 -6.30; Ru -5.96 -2.12 -2.03; Ru 0.01 2.15 -6.29; Ru 2.96 4.23 -4.18; Ru 0.01 -6.33 -2.10; Ru 0.02 6.37 -2.03; C -3.34 5.06 2.86; Si -4.14 2.07 4.89; C 0.87 -3.81 5.49; Si -6.12 -2.06 2.35; C 0.09 4.19 5.53; Si 2.60 -4.24 4.87; Si -4.87 -0.86 4.90; Si -1.68 -6.35 2.40; C -2.89 3.35 5.50; Si -0.40 -5.07 4.91; C 4.58 0.01 5.51; Ru -5.95 0.02 -4.10; Ru -2.97 2.14 -6.25; Ru 3.00 -6.28 -2.01; Ru -2.99 -2.08 -6.28; Ru 5.98 0.02 -4.11; Ru -2.96 6.36 -2.00; Ru 3.00 -2.07 -6.31; Ru 2.99 2.13 -6.31; C 3.85 -2.98 5.46; Ru 2.96 6.36 -2.12; C -5.60 -3.80 2.90; C -4.37 -2.56 5.49; C -3.43 -5.95 2.98; C -2.15 -4.65 5.50; Si -0.63 1.24 7.42; Si 1.60 -0.86 7.41; Si -0.41 5.88 4.90; Al -4.47 0.03 -6.24; Al 1.49 -4.19 -6.26; Al -1.48 -4.19 -6.26; Al 4.49 0.04 -6.26; Al -1.48 4.25 -6.25; Al 1.51 -6.32 -4.15; Al -1.48 -6.32 -4.19; Al -1.49 6.35 -4.16; Al 1.48 4.25 -6.29; Si -3.36 5.03 4.83; Si -1.38 -1.73 7.43; Al 1.48 6.35 -4.20; C 1.81 -7.14 3.01; Si -0.92 7.56 2.39; C -0.12 -0.45 8.04; Si 2.35 2.10 7.44; C 3.09 5.05 5.55; C 5.33 2.94 5.55; Si -3.61 0.39 7.42; Si -5.62 -3.82 4.86; Si 0.87 -3.83 7.41; Si -3.39 -5.93 4.88; Ru 0.02 0.04 -8.41; C 0.61 2.50 8.05; Ru -0.08 -8.45 0.07; Si 0.11 4.19 7.41; C -2.36 1.66 8.02; C 2.85 0.40 8.05; Si -2.88 3.34 7.39; C -6.61 -0.43 5.52; C -2.15 6.31 5.48; C -1.14 -8.01 3.07; C 3.09 -5.92 5.52; Ru 0.07 8.65 0.50; C 2.12 -2.57 8.01; Si 4.58 -0.02 7.41; C -3.12 -1.31 8.04; Si 0.59 -8.40 2.33; Al -1.51 -2.05 -8.36; C 0.11 -6.75 5.56; Al 4.49 -4.20 -6.23; Al -1.44 2.14 -8.36; Al -4.48 -4.20 -6.28; C -0.88 -3.42 8.04; Al 4.48 4.24 -6.26; Al -1.48 8.46 -1.93; Al 7.47 2.12 -4.15; Al 1.50 -8.44 -2.02; Al 1.51 2.15 -8.41; Al 1.52 -2.06 -8.44; Si 3.85 -2.99 7.38; Si 1.83 -7.17 4.90; Ru -2.98 0.06 -8.38; Ru 0.03 -6.31 -6.28; Ru -5.96 -2.10 -6.27; Ru 5.98 2.13 -6.28; Ru -0.01 6.35 -6.27; Ru 3.01 0.03 -8.43; Si -4.37 -2.56 7.39; C -2.65 8.05 2.94; Si -2.14 -4.66 7.40; C 0.84 7.15 5.50; Ru -0.01 -4.15 -8.38; Ru 2.97 -6.31 -6.25; C -1.63 4.60 8.00; Ru 0.00 8.45 -4.13; Ru 0.02 -8.44 -4.16; Ru -3.01 6.36 -6.26; Ru 3.01 6.35 -6.27; C 3.61 3.36 8.05; Si -1.14 -8.01 4.93; Ru -0.01 4.30 -8.45; Si 3.09 5.05 7.42; Si 5.33 2.93 7.43; C 5.08 -1.72 8.00; Al -4.53 2.14 -8.28; C -5.34 0.80 8.05; Al -4.47 -2.08 -8.37; Si -2.66 8.02 4.89; Al 4.47 2.14 -8.42; Al 4.50 -2.08 -8.44; Ru 2.97 -4.18 -8.34; C 1.36 5.44 8.04; Ru -2.97 -4.18 -8.38; Ru -2.98 4.22 -8.37; C 1.38 -5.50 8.06; C -3.88 -4.25 8.02; Ru 3.01 4.25 -8.42; Si -6.60 -0.43 7.41; Si -2.14 6.30 7.39; Si -0.14 -0.46 9.93; C -4.61 3.77 8.03; Si 3.10 -5.93 7.42; C 5.83 1.23 8.06; Si 0.11 -6.76 7.44; Si 0.60 2.50 9.94; Ru -5.96 0.01 -8.36; Ru 5.96 0.06 -8.41; C -6.11 -2.14 8.02; Si 0.85 7.13 7.40; Si -2.36 1.66 9.93; Si 2.84 0.37 9.93; C -1.62 -6.34 8.03; Si 2.11 -2.55 9.91; Si -3.09 -1.33 9.95; Al 1.55 0.06 -10.41; Al -1.48 0.09 -10.44; Al 1.54 6.37 -8.28; Al -1.43 -6.29 -8.36; Si -0.88 -3.45 9.96; Al 1.52 -8.43 -6.23; Al 1.44 -10.49 -0.02; Al -1.56 6.37 -8.32; C 1.10 -10.10 3.01; Al 1.48 -6.29 -8.41; Al -1.49 8.46 -6.27; C -1.85 -0.04 10.48; C 1.12 0.81 10.61; C 0.38 -2.16 10.50; Ru -0.01 2.22 -10.50; Ru 0.06 -2.04 -10.57; C -1.39 9.26 5.49; C -1.12 2.93 10.53; Si -1.61 4.62 9.88; C -0.89 7.55 8.02; Ru -3.14 2.15 -10.37; Ru -2.92 -2.05 -10.48; Si 3.62 3.38 9.94; C 3.36 -1.29 10.56; Ru 3.04 -2.17 -10.61; Si 5.07 -1.77 9.90; Si 1.10 -10.12 4.90; Al -4.49 0.00 -10.37; Al 1.46 -4.21 -10.39; C -2.63 -3.05 10.56; Si -5.32 0.80 9.96; Al -1.51 -4.14 -10.44; C 1.88 3.71 10.57; Al 4.46 -0.06 -10.45; Ru 3.06 2.19 -10.74; Al 1.58 4.25 -10.46; Al -1.58 4.15 -10.51; Si 1.36 5.45 9.96; Al 7.49 2.12 -8.38; C -4.07 2.06 10.50; C 4.08 1.67 10.59; Si -3.89 -4.25 9.91; Si 1.37 -5.53 9.98; Si -4.57 3.74 9.93; Si 5.85 1.17 9.98; C 0.61 -8.46 8.05; C -4.84 -0.94 10.61; C -0.35 -5.13 10.57; C 2.65 -4.23 10.66; Si -6.10 -2.15 9.90; Ru 0.03 -8.44 -8.36; Si -1.64 -6.34 9.93; Si -1.39 9.24 7.41; Ru 0.00 8.44 -8.44; Al 4.44 -4.17 -10.35; C -0.37 5.84 10.52; Ru 0.05 6.25 -10.36; C -3.34 5.00 10.52; Al -4.48 -4.19 -10.45; Al 4.58 4.32 -10.39; Ru -0.05 -6.26 -10.54; Ru 5.94 2.15 -10.62; Ru -5.95 -2.13 -10.64; Si -0.89 7.51 9.93; C -3.37 -5.93 10.50; C -5.65 -3.84 10.56; Ru 2.95 -6.32 -10.50; Ru 2.99 6.44 -10.43; Ru -2.84 6.33 -10.55; C 1.89 -7.25 10.53; Si 0.60 -8.45 9.93; C -1.12 -8.00 10.59; Al 1.55 -8.40 -10.35; C -2.61 7.89 10.55; Al -1.54 8.48 -10.43; C 1.07 -10.16 10.62"}, "run_times": ["relaxations with the learned potential PET-MAD, which propose the guest's sites, 2 runs (128 to 316 atoms): 53 to 1,199 s each on 16 vCPUs (AMD EPYC).", "r²SCAN relaxation, 2 runs (128 atoms): 106 to 364 s each on 8 vCPUs (AMD EPYC).", "r²SCAN single point, with a search for lower electronic states, in the DFT code (128 atoms): 36 s on one H200.", "r²SCAN single point, with a search for lower electronic states, in the DFT code, 9 runs (128 to 316 atoms): 26 to 116 s each on one H100.", "PBEsol stresses of the perfect crystal, for its lattice, in the DFT code (2 atoms): 5 s on 16 vCPUs (AMD EPYC).", "PBEsol single point, with a search for lower electronic states, in the DFT code, 2 runs (128 atoms): 77 to 81 s each on 16 vCPUs (AMD EPYC).", "RPBE stresses of the perfect crystal, for its lattice, in the DFT code (2 atoms): 5 s on 16 vCPUs (AMD EPYC).", "RPBE single point, with a search for lower electronic states, in the DFT code, 2 runs (128 atoms): 94 to 172 s each on 16 vCPUs (AMD EPYC, Intel Xeon).", "r²SCAN relaxation, 7 runs (316 atoms): 276 to 1,712 s each on 16 vCPUs (AMD EPYC, Intel Xeon, Intel Xeon 6975P-C).", "r²SCAN relaxation, in which at least one calculation stopped for want of memory, 3 runs: 990 to 1,558 s each on 16 vCPUs (AMD EPYC).", "r²SCAN relaxation, 3 runs (316 atoms): 282 to 771 s each on 32 vCPUs (AMD EPYC, AMD EPYC 9755).", "r²SCAN relaxation, 4 runs (316 atoms): 23 to 38 s each on one H100.", "r²SCAN single point, with a search for lower electronic states, in the DFT code (316 atoms): 2,053 s on 32 vCPUs (AMD EPYC 9755).", "PBEsol single point, with a search for lower electronic states, in the DFT code, 2 runs (316 atoms): 35 to 36 s each on one H100.", "RPBE single point, with a search for lower electronic states, in the DFT code, 2 runs (316 atoms): 34 to 36 s each on one H100."]}